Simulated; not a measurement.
{"formula": "La2Cu3GaGe4", "space_group": "P-4m2", "property": "optical response and colour of a metal", "method": {"name": "r²SCAN", "program": "dft", "known_error": "In our tests on 21 metals, its reflectance near 633 nm missed the measured one by 4 percentage points in the median, but by 19 to 28 in copper, TiN and AuAl₂, and in an earlier test by 38 in VN."}, "notes": ["The spectrum is that of independent particles, without local fields or spin–orbit coupling. The free electrons' damping isn't calculated, but taken as 0.1 eV. The transitions between bands are smeared by 0.1 eV, and their lifetimes, which would smooth peaks and dips, are left out.", "A reflectance is a flat surface's at normal incidence, and the colour is that of its mirror reflection in daylight. They and ε are means over polarisations. The film is free-standing and has that mean ε, and the sunlight is AM1.5G. The sphere is far smaller than the wavelength, and a value for a range is a mean over photon energy.", "r²SCAN puts the filled d bands of Cu too high, so any transitions from them begin too low, in a true metal by some tenths of an eV. r²SCAN misplaces the f levels of La, so the transitions from or to them are unreliable.", "The lowest plasmon is taken as the first energy at which ε₁ rises through zero with an ε₂ under 2, or under 5 if that zero is sharp. The strongest peak of energy loss can lie far higher. Over 8 eV ε₁ often grazes zero, so the plasmon can be many eV wide, and another zero could have counted. Its energy hasn't been tested against measurement."], "structure": {"cell": {"a": 4.266, "c": 10.221}, "sites": [["La", "2g", 0, 0.5, 0.2542], ["Cu", "1a", 0, 0, 0], ["Cu", "2g", 0, 0.5, 0.6246], ["Ga", "1b", 0.5, 0.5, 0], ["Ge", "1c", 0.5, 0.5, 0.5], ["Ge", "1d", 0, 0, 0.5], ["Ge", "2g", 0, 0.5, 0.8603]], "relaxed_in": "r²SCAN", "starting_structure": "a calculated one from the Alexandria database"}, "values": {"unscreened_plasma_energy_of_free_electrons_eV": 3.19, "least_unscreened_plasma_energy_over_polarisations_eV": 1.65, "polarisation_of_plasmon_and_onset": "across c", "lowest_plasmon_eV": 14.49, "interband_onset_eV": null, "reflectance_percent": {"450 nm": 55, "550 nm": 56, "633 nm": 55, "650 nm": 55}, "permittivity_at_633_nm": {"ε1": 2.3, "ε2": 24}, "interband_ε2": {"0.5 eV": 56, "0.75 eV": 45, "1 eV": 37, "1.25 eV": 28, "1.5 eV": 24, "2 eV": 24, "3 eV": 16, "5 eV": 9.3}, "colour_CIELAB": {"L*": 79, "a*": 0, "b*": 1, "C*": 1}, "sunlight_absorbed_by_an_opaque_piece_percent": 41, "daylight_through_a_10_nm_film_percent": 20, "width_of_hyperbolic_range_eV": 0.0, "absorption_of_a_small_sphere_in_water_um2_per_um3": {"400 to 700 nm": 13, "700 to 1350 nm": 5.0}, "mean_interband_ε2_from_800_to_2500_nm": 37}, "ground_state": {"method": "r²SCAN", "program": "dft", "energy_above_hull_meV_per_atom": 24, "magnetic_order": "none"}, "notes_on_the_results": {"notes": ["The free electrons' plasma energy is 3.19 eV (3.7 across c and 1.7 along c). The plasmon is given for light polarised across c, where the crystal conducts best. That polarisation's ε₁ first rises through zero at 1.64 eV, but with an ε₂ of 22 that is too damped to count as a plasmon. The lowest zero that is sharp, or has little loss, is the plasmon at 14.49 eV.", "For light polarised across c, the ε₂ of the transitions between bands is already over 1 at 0.3 eV, the lowest energy that is looked at, so no onset is given. A clear window, in which it stays under 1 just above the plasmon, is looked for only where the plasmon lies under 5 eV.", "The absorption of a small sphere of it in water has no strong, clear peak between 0.5 and 5 eV, but rises to 55 μm² per μm³ by 5 eV. The sphere's plasmon needs ε₁ near −3.5 and a small ε₂.", "From 0.3 eV, the lowest energy that is looked at, to 1.64 eV, ε₁ is negative for one polarisation and positive for another, and that is the widest of several such stretches. But to count as hyperbolic it has to be larger in size than ε₂ in both, and no such range is 0.05 eV wide. Within that stretch it comes nearest at 0.57 eV, where ε is −46 + 66i across c and 26 + 38i along c."]}, "run_times": {"this_property": ["r²SCAN single point with independent-particle optics (10 atoms, 294 k-points, 147-point k-mesh for the optics, 154 bands, k·p interpolation between the k-points): 92 s on 4 vCPUs (AMD EPYC)."]}}